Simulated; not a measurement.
{"formula": "BeGeAsP", "space_group": "I2_12_12_1", "property": "surface energy and band edges", "of": {"face": "(0 1 1)", "termination": "half a plane of As, with Ge at 0.58 Å beneath it as cut"}, "method": {"name": "r²SCAN on a slab, with HSE06 for the band edges that are marked so", "program": "dft", "known_error": "In our tests on ten faces, ionisation energies were on average 0.4 eV off in HSE06 and 0.8 in r²SCAN, and up to 1.1 and 1.7 too low (MgO), and seven faces' affinities 0.3 and 0.4 eV off on average, and up to 0.9 and 1.2; the surface energy is untested."}, "notes": ["The band edges are the crystal's own, and leave out the face's states in the gap.", "The cut leaves half of one plane on each side, and a face that ends in a whole plane can have very different values.", "The cut breaks 6.4 Ge–P (2.35 Å), 3.2 Be–As (2.25 Å) and 3.2 Ge–As (2.41 Å) bonds per nm², for the two new faces together.", "The slab is bare and stoichiometric. A learned potential (PET-OMat) chose its cut and starting positions, from which r²SCAN relaxed it, with its middle held. A reconstruction may have been missed."], "caution": "Some of these results are doubtful; see the notes after them.", "structure": {"cell": {"a": 5.284, "b": 5.297, "c": 10.628}, "sites": [["Be", "4c", 0, 0.25, 0.1184], ["Ge", "4c", 0, 0.25, 0.6221], ["As", "4a", 0.2182, 0, 0.25], ["P", "4b", 0.25, 0.4777, 0]], "relaxed_in": "r²SCAN", "starting_structure": "a calculated one from the Open Quantum Materials Database", "slab": {"atoms": 80, "thickness_A": 23.7, "surface_cell": {"a": 5.28, "b": 11.87, "gamma": 90.0}}}, "values": {"surface_energy_J_per_m2": 1.25, "ionisation_energy_eV": 4.96, "electron_affinity_eV": 3.99, "ionisation_energy_hse06_eV": 5.13, "electron_affinity_hse06_eV": 3.74, "gap_at_face_eV": 0.59, "empty_surface_states_below_conduction_bottom_eV": 0.38, "tensile_surface_stress_averaged_over_directions_N_per_m": 2.0, "outer_atoms_move_out_from_slab_middle_A": {"As": -0.19}}, "ground_state": {"method": "r²SCAN", "program": "dft", "energy_above_hull_meV_per_atom": 8, "magnetic_order": "none"}, "notes_on_the_results": {"notes": ["Relaxing forms new As–P bonds of 2.45 Å.", "It moves Ge atoms by up to 1.2 Å, so the values are of a face that has rearranged, and may no longer end as it was cut.", "Another cut of this face gives 1.29 J/m², as the mean of its two sides.", "Another cut of this face gives 1.16 J/m², as the mean of its two sides.", "The remaining notes are on the crystal's structure and ground state.", "At its size, the gap in r²SCAN is typically 20 to 40% too narrow, by our tests, and can be under half the real one."]}, "run_times": {"this_property": ["The learned potential PET-OMat, first guess at the structure, which DFT may not use (8 atoms): 7 s on 4 vCPUs (AMD EPYC).", "The learned potential PET-OMat, screening and relaxations of candidate slabs, 3 runs (at most 128 atoms): from 43 s (1 face) to 5.3 min (14 faces) on 16 vCPUs, summing to 7.0 min.", "r²SCAN single point, 28 runs: from 10 s (24 atoms, 16 k-points, cell with vacuum) to 4.4 min (80 atoms, 54 k-points, cell with vacuum) on 16 vCPUs (AMD EPYC), summing to 29 min.", "r²SCAN single point, 5 runs: from 21 s (8 atoms, 225 k-points) to 38 s (16 atoms, 144 k-points) on 4 vCPUs (AMD EPYC), summing to 2.4 min.", "r²SCAN relaxation in a fixed cell, 11 runs (cell with vacuum): from 22 s (24 atoms, 16 k-points, 5 steps) to 2.1 min (80 atoms, 12 k-points, 7 steps) on 16 vCPUs (AMD EPYC), summing to 11 min.", "r²SCAN single point with band energies, 4 runs (cell with vacuum): from 64 s (40 atoms, 25 k-points, bands at 20 k-points) to 2.4 min (80 atoms, 18 k-points, bands at 18 k-points) on 16 vCPUs (AMD EPYC), summing to 7.5 min.", "r²SCAN single point with band energies, 2 runs (8 atoms, bands at 1 k-point): 9 s (128 k-points) and 10 s (5×5×5 k-mesh) on 4 vCPUs (AMD EPYC).", "HSE06 single point with band energies (8 atoms, 5×5×5 k-mesh, bands at 3 k-points): 28 s on 16 vCPUs (AMD EPYC).", "HSE06 single point, 5 runs (cell with vacuum): from 5.2 min (24 atoms, 9 k-points) to 2.4 h (48 atoms, 8 k-points) on 16 vCPUs (AMD EPYC), summing to 3.5 h.", "Together these used 71 vCPU-hours.", "These runs were for 6 cuts of its faces together."]}}